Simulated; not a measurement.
{"formula": "HfZrZn2", "space_group": "Fm-3m", "property": "relaxed structure and formation energy", "method": {"name": "r²SCAN", "program": "dft", "known_error": "On alloys and other crystals with few anions or none in our tests, it missed measured formation enthalpies by 0.05 eV per atom and volumes by 1.5% on average. Its competing phases and elements may have used any of our builds. Put on one zero, their energies agreed within 0.13 meV per atom in nine of ten, but about one magnetic run in fifty ended in another state."}, "notes": ["A learned potential took the relaxation's first steps, and DFT finished it. No distortion of lower symmetry was looked for, except any that an order of spins or orbitals brings, so the crystal may be unstable against one.", "The values with spin–orbit coupling rest on a further run, with no atom moved. All the others leave it out.", "The hull is built from a list of measured and predicted phases of these elements, in the same method. Most of those were relaxed by a learned potential and then loosely by DFT, which in a few left the potential's cell as it was.", "In our tests the cohesive energies of 22 transition metals missed by 0.4 eV per atom on average, and a compound carries its elements' errors in proportion.", "The states at the Fermi level are averaged over about 0.1 eV.", "The formation energy is relative to hcp Hf, ω-Zr (lower in r²SCAN than its usual form) and hcp Zn.", "Our list of phases has no other structure of this formula, so none was compared.", "The relaxed crystal is itself among the listed phases, one from the Materials Project."], "structure": {"cell": {"a": 6.602}, "sites": [["Hf", "4a", 0, 0, 0], ["Zr", "4b", 0.5, 0.5, 0.5], ["Zn", "8c", 0.25, 0.25, 0.25]], "relaxed_in": "r²SCAN", "before_relaxation": {"source": "a calculated one from the Alexandria database", "space_group": "Fm-3m", "cell": {"a": 6.643}, "sites": [["Hf", "4a", 0, 0, 0], ["Zr", "4b", 0.5, 0.5, 0.5], ["Zn", "8c", 0.25, 0.25, 0.25]]}}, "values": {"formation_energy_eV_per_atom": -0.278, "energy_above_hull_meV_per_atom": 19, "cohesive_energy_eV_per_atom": 4.03, "band_gap_eV": 0.0, "states_at_fermi_level_per_eV_per_atom": 0.18, "unenhanced_sommerfeld_coefficient_mJ_per_K2_per_mol_of_atoms": 0.43, "density_g_per_cm3": 9.24, "volume_Å3_per_atom": 17.98, "magnetic_order": "none", "formation_energy_with_spin_orbit_eV_per_atom": -0.278, "band_gap_with_spin_orbit_eV": 0.0, "states_at_fermi_level_with_spin_orbit_per_eV_per_atom": 0.18, "dimensions_of_bonding": 3, "is_polar": false, "nearest_neighbours_Å": {"Hf–Zn": 2.86, "Zr–Zn": 2.86}, "neighbours": {"Hf": "8 Zn at 2.86 Å and 6 Zr at 3.30 Å", "Zr": "8 Zn at 2.86 Å and 6 Hf at 3.30 Å", "Zn": "4 Hf at 2.86 Å, 4 Zr at 2.86 Å and 6 Zn at 3.30 Å"}, "lowest_mixture_of_other_formulas": [{"formula": "Hf2Zn", "space_group": "I4/mmm", "share_of_atoms": 0.375, "formation_energy_eV_per_atom": -0.202, "structure_is_from": "the Materials Project"}, {"formula": "ZrZn2", "space_group": "Fd-3m", "share_of_atoms": 0.375, "formation_energy_eV_per_atom": -0.374, "structure_is_from": "the Materials Project"}, {"formula": "ZrZn", "space_group": "Pm-3m", "share_of_atoms": 0.25, "formation_energy_eV_per_atom": -0.322, "structure_is_from": "the Materials Project"}], "energy_above_that_mixture_meV_per_atom": 19}, "notes_on_the_results": {"notes": ["No lower state came from starting with parallel or opposed spins.", "It has no gap, as the valence and conduction bands overlap, by at least 0.69 eV.", "With spin–orbit coupling it has no gap, as the valence and conduction bands overlap by at least 0.62 eV. Without it there is none, as they overlap by at least 0.69 eV. The two overlaps come from different k-points, so a change in them needn't all be the coupling's."]}, "run_times": {"relaxation_and_ground_state": ["The learned potential PET-MAD, first guess at the structure, which DFT may not use (4 atoms): 13 s on 4 vCPUs (AMD EPYC).", "r²SCAN single point, 8 runs: from 5 s (4 atoms, 432 k-points, light settings) to 26 s (8 atoms, 256 k-points, spin-polarised, light settings) on 4 vCPUs (Intel Xeon), summing to 91 s.", "r²SCAN relaxation, 2 runs (4 atoms): 10 s (8×8×8 k-mesh, 3 steps) and 14 s (14×14×14 k-mesh, 4 steps) on 4 vCPUs (Intel Xeon).", "r²SCAN single point with band energies, 3 runs (4 atoms, 9×9×9 k-mesh): from 13 s (bands at 6 k-points) to 19 s (bands at 108 k-points) on 4 vCPUs (Intel Xeon), summing to 48 s.", "r²SCAN single point with density of states (4 atoms, 12×12×12 k-mesh): 23 s on 4 vCPUs (Intel Xeon).", "r²SCAN+SOC single point with density of states (4 atoms, 12×12×12 k-mesh): 19 s on 16 vCPUs (Intel Xeon).", "r²SCAN+SOC single point with band energies (4 atoms, 12×12×12 k-mesh, bands at 9 k-points): 41 s on 4 vCPUs (Intel Xeon).", "Together these used 21 vCPU-minutes."]}}